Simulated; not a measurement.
{"formula": "KFe3(SO4)2(OH)6", "space_group": "R-3m", "property": "dielectric response", "method": {"name": "r²SCAN+U (U = 2.5 eV on Fe) finite displacements for the vibrations and the Born charges, by forces and Berry phases, and HSE06 perturbation theory for the electronic permittivity, at 0 K, in its magnetic order and averaged over that order's domains", "program": "dft", "known_error": "In our tests of this method on magnetic insulators in which HSE06 gave a value, most of them with a U, the electronic permittivity was typically 5% from the measured one (12 crystals, whose mean errors reached 10%), and the static one typically 7% (15, many measured at room temperature, whose mean errors reached 21%), but no tested crystal was molecular or hydrogen-bonded."}, "notes": ["Perturbation theory here doesn't take r²SCAN with spin, so the electronic permittivity is HSE06's, on the same structure.", "Harmonic stretches of bonds to H lie several per cent above the real ones.", "Any group that turns in the real crystal, and would add to the static permittivity, is held here in one orientation.", "The indices and the reflectance, at normal incidence, hold well below the gap and above the vibrations, and the polarisability is by Clausius and Mossotti's relation. A single permittivity is a mean over directions, and the single index and the reflectance follow from the mean electronic permittivity. The principal indices are listed lowest first, and the birefringence is their spread.", "Tensors have x along a and y in the plane of a and b, and a Born tensor is that of the atom at its site's listed position, with a row for each direction of the field. An element's sites are numbered in the structure's order.", "The listed frequencies are harmonic, at Γ and transverse, with each degenerate set given once. Stability away from Γ wasn't calculated.", "The remaining notes are on the crystal's structure and ground state.", "In our tests on oxides, the gap in r²SCAN with a U missed measured ones by 0.5 eV on average, and was about as often too wide as too narrow.", "r²SCAN+U can choose the wrong magnetic order, or give one to a crystal that really has none."], "caution": "The crystal's structure or ground state is in some doubt; see the notes after the results.", "values": {"static_permittivity": 7.99, "electronic_permittivity": 3.09, "ionic_permittivity": 4.91, "refractive_index": 1.76, "principal_refractive_indices": [1.696, 1.787, 1.787], "birefringence": 0.091, "reflectance_below_the_gap": 0.075, "electronic_polarisability_Å3_per_formula_unit": 26.1, "static_permittivity_tensor": [[8.58, 0, 0], [0, 8.58, 0], [0, 0, 6.82]], "electronic_permittivity_tensor": [[3.19, 0, 0], [0, 3.19, 0], [0, 0, 2.88]], "born_charges_e": [{"site": "K", "mean": 1.24, "tensor": [[1.18, 0, 0], [0, 1.18, 0], [0, 0, 1.36]]}, {"site": "Fe", "mean": 3.71, "tensor": [[3.69, 0, 0], [0, 4.43, 0.29], [0, 0.01, 3.03]]}, {"site": "H", "mean": 0.56, "tensor": [[0.64, -0.19, -0.19], [-0.19, 0.42, 0.11], [-0.38, 0.22, 0.62]]}, {"site": "S", "mean": 3.96, "tensor": [[3.91, 0, 0], [0, 3.91, 0], [0, 0, 4.07]]}, {"site": "O1", "mean": -1.72, "tensor": [[-1.21, 0, 0], [0, -1.21, 0], [0, 0, -2.74]]}, {"site": "O2", "mean": -1.66, "tensor": [[-2.02, 0.64, -0.76], [0.64, -1.27, 0.44], [-0.59, 0.34, -1.68]]}, {"site": "O3", "mean": -1.72, "tensor": [[-1.64, -0.64, 0.16], [-0.64, -2.38, -0.09], [0.25, -0.14, -1.12]]}], "infrared_active_frequencies_cm-1": [93, 145, 159, 174, 200, 232, 243, 247, 291, 327, 438, 442, 463, 496, 575, 604, 617, 675, 993, 1008, 1078, 1148, 3557, 3590], "permittivity_that_each_adds": [0.32, 0.01, 0.44, 0.16, 0.51, 1.0, 0.15, 0.01, 0.55, 0.05, 0.0, 0.06, 0.45, 0.41, 0.27, 0.01, 0.0, 0.05, 0.01, 0.21, 0.09, 0.11, 0.02, 0.01], "other_optical_frequencies_cm-1": [109, 134, 136, 176, 205, 223, 224, 293, 349, 427, 427, 446, 509, 555, 576, 613, 637, 786, 968, 995, 1014, 1019, 1099, 1144, 3558, 3598], "highest_polar_longitudinal_frequency_cm-1": 3614}, "measured": ["Measured: refractive index 1.82 (jarosite, at 589 nm).", "Measured: refractive index 1.82 (jarosite, at 589 nm, mineral).", "Measured: size of the birefringence 0.1 (jarosite, at 589 nm).", "Measured: size of the birefringence 0.105 (jarosite, at 589 nm)."], "structure": {"cell": {"a": 7.335, "c": 17.155}, "sites": [["K", "3a", 0, 0, 0], ["Fe", "9d", 0.5, 0, 0.5], ["H", "18h", 0.1366, 0.8634, 0.5552], ["S", "6c", 0, 0, 0.3092], ["O", "6c", 0, 0, 0.3947], ["O", "18h", 0.1103, 0.8897, 0.7199], ["O", "18h", 0.1273, 0.8727, 0.1356]], "relaxed_in": "r²SCAN+U (U = 2.5 eV on Fe)", "starting_structure": "a calculated one from the Materials Project"}, "ground_state": {"method": "r²SCAN+U", "program": "dft", "energy_above_hull_meV_per_atom": 0, "magnetic_order": "ferrimagnetic", "kind_of_order_is_decided_in_this_method": false}, "notes_on_the_results": {"notes": ["Of the 4.91 that the ions add to the mean permittivity, 1.00 comes from the vibration at 232 cm⁻¹ (kinetic energy 79% O and 17% Fe), 0.55 from that at 291 cm⁻¹ (48% Fe and 40% O) and 0.51 from that at 200 cm⁻¹ (67% Fe and 31% O). The lowest vibration that adds 0.1 or more is at 93 cm⁻¹ (64% K, 18% Fe and 14% O), and adds 0.32. The polar vibrations' mean frequency, weighted by what each adds and taken over inverse squares, is 214 cm⁻¹.", "The lowest optical vibration's kinetic energy is 64% K, 18% Fe and 14% O, and the highest one's 94% H.", "The structure's symmetry forbids piezoelectricity.", "For comparison, the crystal was relaxed again and calculated wholly in PBEsol, with a U of 3.5 eV on Fe. Its volume there is 1.1% smaller. Its gap on the k-mesh is then 1.47 eV. That gives a mean electronic permittivity of 3.80 and a static one of 9.57, with the lowest vibration at 91 cm⁻¹. That relaxation, and any run in PBEsol with phonons or Berry phases, count in this record's times, but not in its values.", "The remaining notes are on the crystal's structure and ground state.", "Learned potentials relaxed some other structures of this formula and put them higher, and DFT didn't calculate them, so one may still be lower.", "The magnetic order is undecided, since the lowest states are too close to rank with confidence.", "The gap depends on the order: in r²SCAN+U and on the same k-points, another state, with opposed spins and no net moment, has a gap that is 0.34 eV wider.", "A non-collinear magnetic order, of which none was calculated, is likely to be lower.", "In its magnetic order, a distortion shifts atoms by up to 0.01 Å, which is averaged out in the structure that is given."]}, "run_times": {"this_property": ["r²SCAN+U finite-difference Γ-point phonons with their ground state (26 atoms, 60 k-points, spin-polarised): 9.4 min on 16 vCPUs (AMD EPYC).", "r²SCAN+U single point with Berry-phase polarisation, 46 runs (26 atoms, 4×4×4 k-mesh, spin-polarised): 8 to 29 s each on 16 vCPUs (AMD EPYC), summing to 14 min.", "HSE06 single point (26 atoms, 16 k-points, spin-polarised): 27 s on 16 vCPUs (AMD EPYC).", "HSE06 DFPT permittivity and Born charges with their ground state (26 atoms, 16 k-points, further k-points of its own for the field's response, spin-polarised): 3.4 min on 32 vCPUs (AMD EPYC).", "PBEsol+U single point (26 atoms, 48 k-points, spin-polarised): 17 s on 4 vCPUs (AMD EPYC).", "PBEsol+U single point (26 atoms, 144 k-points, spin-polarised): 14 s on 16 vCPUs (AMD EPYC).", "PBEsol+U relaxation (26 atoms, 48 k-points, spin-polarised, 7 steps): 18 s on 16 vCPUs (AMD EPYC).", "PBEsol+U single point with band energies, 2 runs (26 atoms, 144 k-points, spin-polarised): 21 s (bands at 78 k-points) and 22 s (bands at 36 k-points) on 16 vCPUs (AMD EPYC).", "PBEsol+U DFPT Γ-point phonons, permittivity and Born charges with their ground state (26 atoms, 60 k-points, further k-points of its own for the field's response, spin-polarised): 2.6 min on 16 vCPUs (AMD EPYC).", "Together these used 9.3 vCPU-hours."]}}